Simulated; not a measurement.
{"step": "Hf(NH2)I3* → Hf(NH)I3* + H*", "face": "HfN(100)", "about": "Part of a network of reactions for the thermal atomic layer deposition of HfN on itself. The slab was cut from the crystal at rev-vdW-DF2's lattice (a = 4.529 Å), and is 6.9 Å thick, with its lowest 50% of atoms held and Hf and N outermost. In rev-vdW-DF2 it had the lowest surface energy of 6 endings with the film's own formula, of 6 low-index faces that aren't polar, each in its smallest cell. In rev-vdW-DF2's tests of this slab with Cl, CO and an adatom, a finer k-mesh than the energies' moved an energy of adsorption by up to 0.02 eV (1.1%), a wider cell (where the site was the same) by 0.01 eV (0.6%), and more held layers by 0.07 eV (3.0%), where the percentages are of those energies' mean size. Its low work function can bring the program's warning of density in the vacuum, but 7.5 Å more vacuum moved the energies of NH₃, NH₂ and Br by at most 0.001 eV (0.1% of their binding). Vibrations are taken on a rigid slab, so by the reduced mass the stretch of a bond to one of its N, other than H's, can be a quarter or more too low.", "method": "Plane-wave PAW DFT in our DFT code. rev-vdW-DF2 made the structures and vibrations, from starts that learned potentials proposed, and r²SCAN+rVV10, optB88-vdW and RPBE are single points on those structures. optB88-vdW is close kin to rev-vdW-DF2, so their agreement shows little, and RPBE has no dispersion, so it binds large fragments too weakly. A star marks what is adsorbed. Each fragment is alone in its cell on a clean face, where a film that grows is crowded and rough. Energies are electronic, with no zero-point energy unless they say so. The slab is Hf40N40, with its lowest 40 atoms held, in a cell of 1.03 nm² by 22.5 Å, with a dipole correction. Its k-mesh is 2×2 shifted for structures and 3×3 for energies, which are extrapolated from a Gaussian smearing of 0.2 eV. Each energy had a search for lower electronic states. rev-vdW-DF2's also tested for a magnet, and the other methods have spin only where it found one. Wavenumbers are with the slab held still, so by the reduced mass the stretch of a bond to one of its atoms is too low, by up to about half where that atom is much the lighter. Reactants and products are each at their lowest found, and apart, from runs that aren't among those timed here. Atoms count as bonded within 1.22 times the sum of their covalent radii plus 0.1 Å, and hollows of different stacking aren't told apart.", "search": "The learned potential PET-MAD began 18 scans and 40 guesses with the bonds half made, and refined the lowest, which it also tried at 24 other places. Another learned potential climbed from 32 copies of the lowest tops. DFT tried 2 of the lowest paths, and a lower one may exist. Moves between sites and conformers are taken to be faster than the step. One calculator jumped between all these structures, which is the likely cause of any warning on its trajectory's energy.", "known_errors": ["Against 15 barriers of small molecules on Ru, Rh, Ir and NiAl, derived from measurements (three are those of functionals that match molecular beams, one of them RPBE), the mean absolute error was 0.41 eV (46% of the mean size) in rev-vdW-DF2, 0.50 (55%) in r²SCAN+rVV10, 0.35 (39%) in optB88-vdW and 0.16 (18%) in RPBE. On average rev-vdW-DF2 put the 7 from the gas 0.56 eV (77%) too low, the 5 splittings on the surface 0.29 eV (31%) too low and the 3 recombinations 0.28 eV (22%) too high. In rev-vdW-DF2, 29 differences between them of over 0.2 eV (0.87 on average) were 58% off, and 86% had the right sign. So rev-vdW-DF2 missed our pass mark (0.2 eV and 25%, with differences under 50% off and 85% right in sign). RPBE met it. Trends between faces are barely tested. No measured case had a halogen, a precursor or a large ligand, or was on Mo or a silicide.", "In all 26 whole reactions that were checked against tabulated enthalpies (of metal halides, carbonyls and RuO₄), all four methods put the way from the gaseous precursor to the film too far uphill, by a mean 1.6 to 1.9 eV a molecule (47% to 57% of the mean size). Their spread doesn't show this error, and how it's shared among the steps is unknown.", "A random 162 steps were searched again on PET-MAD alone, about three times as hard and from another seed. In rev-vdW-DF2 its top was over 0.1 eV lower (about 14% of a typical barrier) in 24, and that much higher in 11. Only 10 of the lower ones were converged saddles that lead to the products, and those were at most 0.5 eV lower.", "As a test of the program alone, VASP made r²SCAN+rVV10 single points on the same structures for 1099 steps of smaller fragments without spin. Its barriers differed from our DFT code's by a mean 0.004 eV (0.6% of their mean size), and by at most 0.03."], "outcome": "The top is a saddle that was converged on DFT's forces, with a negative curvature along its mode. DFT relaxations from its two sides gave the structures before and after it. Those could stop at 0.05 eV/Å, so either may be a shelf and no true minimum.", "top_above_the_reactants_eV": {"rev-vdW-DF2": 1.35, "r²SCAN+rVV10": 1.38, "optB88-vdW": 1.34, "RPBE": 1.42, "range": "0.08 eV, 6% of their mean size (0.04 eV without RPBE)"}, "reaction_energy_eV": {"rev-vdW-DF2": -0.27, "r²SCAN+rVV10": -0.5, "optB88-vdW": -0.42, "RPBE": -0.41, "range": "0.23 eV, 58% of their mean size (0.23 eV without RPBE)", "signs": "agree"}, "rates": {"about": "By transition-state theory, at kT/h over the highest in free energy of the top and the two sides, with no tunnelling, diffusion or count of equivalent paths. Where two fragments meet, a constant is per site, and is to be multiplied by both coverages. The adsorbate's atoms vibrate harmonically on a rigid slab, with imaginary modes and those under 50 cm⁻¹ raised to that, which understates the entropy of what is loosely bound.", "°C": [200, 300, 400], "forward": {"rev-vdW-DF2_zero_point_change_to_the_top_eV": -0.19, "rev-vdW-DF2_prefactor_over_the_top_at_300_°C_per_s": "7.5e+12", "log10_rate_constant_per_s": {"rev-vdW-DF2": [0.5, 2.7, 4.3], "r²SCAN+rVV10": [0.1, 2.4, 4.0], "optB88-vdW": [0.6, 2.8, 4.4], "RPBE": [-0.2, 2.1, 3.8], "range": [0.8, 0.7, 0.6], "range_without_RPBE": [0.5, 0.4, 0.4]}}, "backward": {"rev-vdW-DF2_zero_point_change_to_the_top_eV": -0.01, "rev-vdW-DF2_prefactor_over_the_top_at_300_°C_per_s": "4.7e+12", "log10_rate_constant_per_s": {"rev-vdW-DF2": [-4.5, -1.5, 0.6], "r²SCAN+rVV10": [-7.3, -3.8, -1.4], "optB88-vdW": [-5.9, -2.7, -0.4], "RPBE": [-6.7, -3.3, -0.9], "range": [2.8, 2.3, 2.0], "range_without_RPBE": [2.8, 2.3, 2.0]}}}, "in_rev-vdW-DF2": {"apart": {"Hf(NH2)I3*": "Hf to 4 Hf and 1 N; I to 1 Hf (×3); N to 1 Hf", "Hf(NH)I3*": "Hf to 4 Hf and 1 N; I to 1 Hf (×3); N to 1 Hf", "H*": "H to 1 Hf"}, "along_the_path": {"before": {"eV_against_the_top_on_the_structures_mesh": -1.32, "parting_N5–H7_Å": 1.03, "bonded": "Hf to 4 Hf and 1 N; I to 1 Hf (×3); N to 1 Hf"}, "top": {"eV_against_the_top_on_the_structures_mesh": 0.0, "parting_N5–H7_Å": 1.49, "bonded": "Hf to 4 Hf and 1 N; I to 1 Hf (×3); N to 1 Hf; H to 1 Hf"}, "after": {"eV_against_the_top_on_the_structures_mesh": -1.54, "parting_N5–H7_Å": 3.38, "bonded": "Hf to 4 Hf and 1 N; I to 1 Hf (×3); N to 1 Hf; H to 1 Hf"}}, "at_the_top": {"bonds_to_the_slab_Å": {"Hf1–N(s)": [2.14], "Hf1–Hf(s)": [3.06, 3.16, 3.31, 3.34], "I2–Hf(s)": [2.99], "I3–Hf(s)": [2.98], "I4–Hf(s)": [2.99], "N5–Hf(s)": [2.18], "H7–Hf(s)": [2.08]}, "own_bonds_Å": {"Hf1–I2": 2.87, "Hf1–I3": 2.97, "Hf1–I4": 2.9, "Hf1–N5": 2.03, "N5–H6": 1.02}, "bader_charge_e": -1.12, "bader_charges_e": {"Hf1": 1.76, "I2": -0.59, "I3": -0.63, "I4": -0.6, "N5": -1.3, "H6": 0.37, "H7": -0.12}, "work_function_eV": {"clean": 2.87, "with_it": 3.72}, "d_band_centre_of_the_bonded_atoms_when_clean_eV": 1.44, "largest_move_of_a_slab_atom_Å": 0.25, "wavenumbers_cm-1": "1369i 30 40 45 65 72 82 87 91 116 123 155 171 239 395 492 585 737 899 1204 3429", "structure_Å": "Hf1 0.00 0.00 2.21; I2 1.32 2.46 2.90; I3 2.54 -1.37 2.93; I4 -1.27 -2.50 2.93; N5 -1.82 0.91 2.25; H6 -2.58 0.88 2.93; H7 -2.25 2.21 1.69; Hf(s) -0.94 -2.24 -0.03; Hf(s) 1.14 1.92 -0.04; Hf(s) -1.99 0.94 0.08; Hf(s) 2.17 -1.21 -0.03; N(s) 0.07 -0.16 0.08"}}, "run_times": ["a search for a fragment's poses with the learned potential PET-MAD (87 atoms): 671 s on 16 vCPUs (Intel Xeon).", "a search for a step's saddles with the learned potential PET-MAD (87 atoms): 586 s on 16 vCPUs (AMD EPYC).", "rev-vdW-DF2 search for a saddle and its ends in our DFT code, with the learned potential PET-MAD choosing the steps (87 atoms): 1,135 s on 16 vCPUs (AMD EPYC).", "rev-vdW-DF2 relaxation of a slab in our DFT code (80 atoms): 41 s on 16 vCPUs (AMD EPYC).", "rev-vdW-DF2 single point on a slab in our DFT code, with a search for lower electronic states, 3 runs (80 to 87 atoms): 29 to 457 s each on 16 vCPUs (AMD EPYC).", "r²SCAN+rVV10 single point on a slab in our DFT code, with a search for lower electronic states, 2 runs (80 to 87 atoms): 191 to 399 s each on 16 vCPUs (AMD EPYC, Intel Xeon).", "optB88-vdW single point on a slab in our DFT code, with a search for lower electronic states, 2 runs (80 to 87 atoms): 63 to 164 s each on 16 vCPUs (AMD EPYC, Intel Xeon).", "RPBE single point on a slab in our DFT code, with a search for lower electronic states, 2 runs (80 to 87 atoms): 51 to 181 s each on 16 vCPUs (AMD EPYC, Intel Xeon).", "searches for saddles and their ends with a learned potential, and not DFT (87 atoms): 16 s on one shared H100.", "rev-vdW-DF2 force constants of an adsorbate by finite differences in our DFT code, 2 runs (87 atoms): 333 to 621 s each on 16 vCPUs (AMD EPYC, Intel Xeon)."]}